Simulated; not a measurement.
{"film": "amorphous In–Zn oxide (In:Zn = 1:3)", "defect": "an oxygen vacancy", "method": "Plane-wave PAW DFT in VASP 6.6.1, with the potentials In_d, Ga_d_GW, Zn, O and H, at 450 eV, in a periodic amorphous cell of about 72 metal atoms, made self-consistent at the one k-point (¼, ¼, ¼). Each run begins with a rough one in PBEsol, which in a charged cell gives a BRMIX warning, as it starts from neutral atoms. Every run is a single point at a structure that r²SCAN relaxed in our DFT code, in a cell that a learned potential had quenched. A defect's structure is a minimum from a search about one site. It needn't be the lowest there, nor its charge the stable one. The cell has one defect for about 100 O, and a uniform background cancels any charge. Its O are matched to the perfect film's by the least movement, which also names any vacant site, and a distance from the defect is from the nearest of that site and its H. r²SCAN and LAK are meta-GGAs, and HSE06 is a screened hybrid. A shift is a core electron's binding energy, as XPS sees it, less its element's mean in the perfect cell. An initial-state shift has no hole, and is that of the depth of r²SCAN's 1s level, for the metals too. A shift with the hole comes from the cost in total energy of taking an electron from one atom's O 1s, In 3d, Ga 2p or Zn 2p shell and out of the cell, while the valence electrons relax, without spin, and the atoms and the other core electrons are held. That cost less the 1s level's depth is set against its mean over eight O, or two atoms of that metal, drawn at random from the perfect cell, and the difference is added to the initial-state shift. A defect's cell is aligned with the perfect one on the levels of the half of the atoms that lie furthest from the defect. The atoms described are any hydroxyl's O, the nearest metal to any H on metal and, where electrons are trapped, the nearby metal or pair of metals whose spheres gain most s electrons in r²SCAN. Beside an H, those must also match the metals that hold the electrons in our DFT code. If that leaves no O or no metal, the most changed one is added, which is that within 4 Å whose 1s level the defect moves most, up or down. In, Ga and Zn count as bonded to O within 2.65, 2.35 and 2.5 Å, and to H within 2.45, 2.2 and 2.25, and H to O within 1.3.", "film's_making": "The film is modelled by 7 cubic, periodic and stoichiometric cells of 153 atoms, with no surface and no hydrogen of their own. A learned potential cooled each from a melt, at 30 K/ps from 1,900 to 700 K, at no pressure. Most compositions were cooled more slowly, but those like this one then tend to crystallise. 3 more of this film's cells were dropped for beginning to crystallise. r²SCAN relaxed the cells to zero pressure, though a cube keeps a shear stress of about 1 GPa, and aged them: it put a vacancy (neutral, and +2) or a proton at each O, or a hydride beside each metal atom, relaxed, undid that and relaxed again, and kept any form that was over 0.04 eV lower with no O–O or metal–metal bond. A wider search can still find lower ones. A sputtered or ALD film isn't made so, and its structure may differ.", "known_errors": "An initial-state shift can have the wrong sign beside a defect: in our first 450 or so defects, r²SCAN's hole added 0.4 to 1.0 eV at a hydroxyl, and took 0.3 to 1.0 eV from a metal with trapped electrons, 0.2 ± 0.1 from a hydride's metal and 0.1 ± 0.2 from an O beside a vacancy. Beside a charged defect that was alone, with no free carriers, the shifts would be roughly 0.2 eV higher for each positive charge and lower for each negative one, which can be 100% of them, and that isn't added. The few drawn atoms leave the zero of the shifts with a hole unsure by about 0.04 eV, or 8% of a shift of 0.5 eV. In five defects' cells, a cutoff of 600 eV or four k-points moved r²SCAN's shifts by at most 0.01 eV, or 2% of their mean size. Between gases, such shifts were within about 5% of those of PySCF with all electrons, though each metal had only two or three gases. No larger cell was tried, and no second code has repeated a film.", "lab_check": "Against hydroxyls' measured O 1s shifts in eight crystalline hydroxides and oxyhydroxides, r²SCAN's were 14% (0.16 eV) off on average, mostly too small, which passes our bar of 25%. LAK's and HSE06's were 12% off. In amorphous InGaZnO₄, ZnGa₂O₄ and ZnAl₂O₄, seven separations of O 1s from a metal's line, less the same in that metal's own oxide, were 92% (0.23 eV) off in r²SCAN, which misses that bar, though the sources themselves scatter by 0.1 to 0.3 eV. The shifts of metal–metal bonds in GaSe and InSe had the right sign and were 33% too small, but are too few for a test. No shift at a vacancy or a hydride was checked.", "series": "XPS shifts: oxygen vacancies in amorphous In–Zn oxide (In:Zn = 1:3)", "cell": {"name": "cell 3, site 134", "atoms_with_no_defect": "In18 Zn54 O81", "side_Å": 12.39, "film's_density_g/cm³": 6.03}, "charge": "+2", "metals_about_the_vacant_site_in_the_perfect_film": "InZn3", "atoms_within_4_Å_of_the_defect_or_described_below,_by_their_numbers_in_this_cell,_xyz_in_Å": "the vacant site: 0.00 0.00 0.00; Zn 48: 0.29 1.26 -1.16; O 80: -1.38 1.05 -0.11; In 12: -0.95 0.17 1.73; O 104: 1.07 -0.20 -2.23; O 147: 1.18 -0.14 2.28; Zn 50: 2.27 -0.86 0.94; O 82: 1.34 2.26 0.24; O 143: -0.88 -2.04 1.45; O 151: 1.79 -2.32 -0.45; Zn 51: 0.72 -2.21 -2.08; Zn 42: 1.55 1.84 2.10; Zn 45: -2.12 -2.59 -0.04; Zn 57: 0.74 -3.08 1.10; O 136: 3.41 0.18 -0.28; O 115: -1.06 -2.81 -1.71; O 105: -0.23 1.81 2.95; Zn 68: -2.30 2.68 -0.70; O 97: 0.18 3.08 -2.05; Zn 41: 3.05 -0.25 -2.19; Zn 20: 3.10 2.31 -0.49; O 120: -2.73 0.05 2.81; O 98: -3.68 -1.44 -0.17", "about_this_form": ["The perfect film here is a lower form of the cell, to which the search for this defect led, though the drawn atoms are the first form's."], "atoms": [{"line": "O 1s of atom 105", "is": "the most changed O within 4 Å", "neighbours_(and_how_many_O_each_metal_has)": "Zn at 1.98 Å (4 O), In at 2.06 Å (5 O), Zn at 2.07 Å (4 O), In at 2.17 Å (5 O)", "from_the_defect_Å": 3.47, "in_the_perfect_film": "Zn at 1.98 Å (4 O), Zn at 2.09 Å (4 O), In at 2.13 Å (5 O), In at 2.14 Å (5 O)", "moved_from_there_Å": 0.29, "initial-state_shift_in_r²SCAN_eV": -0.51, "of_which_the_change_from_the_perfect_film_eV": -0.42, "shift_with_the_hole_eV": {"r²SCAN": -0.49, "LAK": -0.51, "HSE06": -0.49}}, {"line": "Zn 2p of atom 50", "is": "the most changed metal within 4 Å", "neighbours": "O at 1.87, 1.97, 2.07 and 2.20 Å; nearest metal Zn at 2.70 Å", "from_the_defect_Å": 2.6, "in_the_perfect_film": "O at 1.95, 2.02, 2.02 and 2.03 Å; nearest metal Zn at 2.66 Å", "moved_from_there_Å": 0.6, "initial-state_shift_in_r²SCAN_eV": 0.69, "of_which_the_change_from_the_perfect_film_eV": 0.32, "shift_with_the_hole_eV": {"r²SCAN": 0.54, "LAK": 0.54, "HSE06": 0.57}}], "other_atoms_within_4_Å": {"columns": "the atom (and its neighbours), its distance from the defect in Å, its initial-state shift in r²SCAN, and the change in that from the perfect film, in eV", "rows": ["Zn 48 (4 O) 1.74 0.06 -0.22", "O 80 (InZn2, was In2Zn2) 1.74 -0.09 -0.03", "In 12 (5 O) 1.98 -0.01 -0.04", "O 104 (Zn4) 2.49 0.25 0.22", "O 147 (InZn3, was Zn4) 2.57 0.08 0.01", "O 82 (Zn4) 2.64 -0.12 0.02", "O 143 (InZn3) 2.66 0.41 0.21", "O 151 (InZn3) 2.96 0.16 0.31", "Zn 51 (4 O) 3.12 0.09 0.07", "Zn 42 (4 O) 3.19 -0.17 -0.28", "Zn 45 (4 O) 3.35 -0.09 -0.04", "Zn 57 (4 O) 3.35 0.17 0.11", "O 136 (InZn3) 3.42 0.36 0.06", "O 115 (Zn4) 3.46 -0.10 -0.09", "Zn 68 (4 O) 3.60 0.34 0.05", "O 97 (Zn4) 3.70 -0.46 -0.41", "Zn 41 (4 O) 3.77 0.25 0.23", "Zn 20 (4 O) 3.89 0.18 0.08", "O 120 (In2Zn) 3.92 -0.30 0.01", "O 98 (Zn4) 3.95 0.30 0.17"]}, "initial-state_shifts_in_r²SCAN_of_the_cell's_80_O": {"mean_change_from_the_perfect_film_of_the_12_within_4_Å_eV": 0.0, "greatest_eV": {"here": 0.87, "at_the_same_sites_in_the_perfect_film": 0.69}, "number_over_+0.8_eV": {"here": 1, "at_the_same_sites_in_the_perfect_film": 0}}, "rough_addition_to_the_shifts_beside_the_defect_if_it_were_alone,_with_no_background_or_free_carriers,_as_a_point_charge_in_the_film's_calculated_static_permittivity_eV": 0.41, "mean_seconds_for_one_hole_on_16_vCPUs,_with_the_last_two_starting_from_r²SCAN's_orbitals": {"the start in PBEsol": 207, "r²SCAN": 350, "LAK": 534, "HSE06": 2180}, "run_times": ["r²SCAN ground state, with core levels and field gradients, in VASP, 2 runs (152 to 153 atoms): 367 to 482 s each on 16 vCPUs (Intel Xeon).", "single points with a core hole in r²SCAN, then LAK, then HSE06, in VASP, 2 runs (152 atoms): 2,810 to 3,737 s each on 16 vCPUs (AMD EPYC, Intel Xeon).", "LAK ground state, with core levels and field gradients, in VASP (152 atoms): 307 s on 16 vCPUs (AMD EPYC).", "HSE06 ground state, with core levels and field gradients, in VASP (152 atoms): 2,885 s on 16 vCPUs (AMD EPYC)."]}